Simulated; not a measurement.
{"formula": "K2AgVS4", "space_group": "Fddd", "property": "large polarons", "method": {"name": "r²SCAN+rVV10, by Fröhlich's model and Feynman's solution of it, from the band masses, the Born charges and the vibrations at Γ, with the response to a field in r²SCAN", "program": "dft", "known_error": "In our tests on six simple semiconductors and halides, the electrons' coupling lay within 20% of the value that follows from measurements in five (listed by Devreese, arXiv:cond-mat/0004497) and was half of it in CuCl (whose measured phonon we took from memory), and holes, edges of d or f bands and compounds of Pb, Bi or Po weren't tested."}, "notes": ["Masses are in electron masses, at the polar phonons' energy from each band edge, and α is the Fröhlich coupling. The model leaves out short-range forces, which can trap a carrier whatever its α.", "Here k is in the reciprocal vectors of the cell that is given.", "The remaining notes are on the crystal's structure and ground state.", "r²SCAN+rVV10 puts Cu's and Ag's filled d levels too high, so such a compound's gap is typically 0.6 to 1.1 eV too narrow, and can close."], "caution": "Some of these results are doubtful; see the notes after them.", "values": {"electron_frohlich_coupling": null, "electron_polaron_binding_meV": null, "electron_polaron_mass_m_e": null, "hole_frohlich_coupling": null, "hole_polaron_binding_meV": null, "hole_polaron_mass_m_e": null, "mean_longitudinal_polar_phonon_meV": null}, "structure": {"origin_choice": 2, "cell": {"a": 5.765, "b": 12.811, "c": 21.943}, "sites": [["K", "16g", 0.125, 0.125, 0.443], ["Ag", "8a", 0.125, 0.125, 0.125], ["V", "8b", 0.125, 0.125, 0.625], ["S", "32h", 0.0787, 0.2733, 0.9332]], "relaxed_in": "r²SCAN+rVV10", "starting_structure": "a measured one from the Crystallography Open Database"}, "ground_state": {"method": "r²SCAN+rVV10", "program": "dft", "energy_above_hull_meV_per_atom": 0, "magnetic_order": "none"}, "notes_on_the_results": {"notes": ["A vibration at Γ is too near zero to tell whether the crystal would distort. It lies at 19i cm⁻¹, and its kinetic energy is 60% K and 39% S.", "ε∞ is 4.61. What follows is for the undistorted crystal, and leaves out any vibration that stays imaginary with the long wave's own field. By the others, 1/ε∞ − 1/ε₀, as a mean over directions, is 0.0820. The longitudinal polar modes that screen most lie between 12 and 60 meV. One mean stands for them only roughly. Of all this, only ε∞ counts as a value.", "Electrons, at Γ: the conductivity mass is 4.8, and α uses ⟨√m⟩² = 5.2. Summed over the polar modes, α is 4.74, and with a mean phonon of 23 meV the length √(ħ/2mω) is 5.7 Å. The polaron is bound by 116 meV, and its mass is 19. By direction and band, the masses run from about 3.6 to 14 or more, so one mass stands for them only roughly. So heavy a carrier, with so short a length, may really be a small polaron, which this model doesn't describe. None of these numbers for the electrons counts as a value, since the crystal may distort.", "Holes, at a point near k = (0.49, 0, 0): the conductivity mass is 1.2, and α uses ⟨√m⟩² = 1.3. Summed over the polar modes, α is 2.37, and with a mean phonon of 23 meV the length √(ħ/2mω) is 11.5 Å. The polaron is bound by 55.8 meV, and its mass is 1.9. By direction and band, the masses run from about 0.73 to 2.3 or more, so one mass stands for them only roughly. None of these numbers for the holes counts as a value, since the crystal may distort."]}, "run_times": {"this_property": ["r²SCAN+rVV10 finite-difference Γ-point phonons with their ground state (16 atoms, 48 k-points): 78 s on 16 vCPUs (AMD EPYC).", "r²SCAN DFPT permittivity and Born charges with their ground state (16 atoms, 48 k-points, further k-points of its own for the field's response): 17 s on 16 vCPUs (Intel Xeon).", "r²SCAN+rVV10 single point with band energies, 2 runs (16 atoms, 32 k-points): 6 s (bands at 56 k-points) and 21 s (bands at 98 k-points) on 16 vCPUs.", "Together these used 33 vCPU-minutes."]}}